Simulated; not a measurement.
{"formula": "La3Pd2Al4", "space_group": "C2/m", "property": "relaxed structure and formation energy", "method": {"name": "r²SCAN", "program": "dft", "known_error": "On alloys and other crystals with few anions or none in our tests, it missed measured formation enthalpies by 0.05 eV per atom and volumes by 1.5% on average. Its competing phases and elements may have used any of our builds. Put on one zero, their energies agreed within 0.13 meV per atom in nine of ten, but about one magnetic run in fifty ended in another state."}, "notes": ["A learned potential took the relaxation's first steps, and DFT finished it. No distortion of lower symmetry was looked for, except any that an order of spins or orbitals brings, so the crystal may be unstable against one.", "The hull is built from a list of measured and predicted phases of these elements, in the same method. Most of those were relaxed by a learned potential and then loosely by DFT, which in a few left the potential's cell as it was.", "In our tests the cohesive energies of 22 transition metals missed by 0.4 eV per atom on average, and a compound carries its elements' errors in proportion.", "The states at the Fermi level are averaged over about 0.1 eV.", "A label such as La1 counts that element's sites, in the structure's order.", "The formation energy is relative to double hcp La, fcc Pd (ferromagnetic in r²SCAN, unlike the real metal; the moments lower that metal by about 10 meV per Pd atom) and fcc Al.", "Our list of phases has no other structure of this formula, so none was compared."], "structure": {"cell": {"a": 11.413, "b": 4.51, "c": 8.846, "beta": 111.87}, "sites": [["La", "2a", 0, 0, 0], ["La", "4i", 0.3179, 0, 0.3599], ["Pd", "4i", 0.4014, 0, 0.7326], ["Al", "4i", 0.0145, 0, 0.3531], ["Al", "4i", 0.2551, 0, 0.9149]], "relaxed_in": "r²SCAN", "before_relaxation": {"source": "a calculated one from the Alexandria database", "space_group": "C2/m", "cell": {"a": 11.375, "b": 4.523, "c": 8.868, "beta": 112.2}, "sites": [["La", "2a", 0, 0, 0], ["La", "4i", 0.3182, 0, 0.3586], ["Pd", "4i", 0.4017, 0, 0.7334], ["Al", "4i", 0.015, 0, 0.3536], ["Al", "4i", 0.2559, 0, 0.9161]]}}, "values": {"formation_energy_eV_per_atom": -0.689, "energy_above_hull_meV_per_atom": 50, "cohesive_energy_eV_per_atom": 4.51, "band_gap_eV": 0.0, "states_at_fermi_level_per_eV_per_atom": 0.4, "unenhanced_sommerfeld_coefficient_mJ_per_K2_per_mol_of_atoms": 0.94, "density_g_per_cm3": 5.8, "volume_Å3_per_atom": 23.48, "magnetic_order": "none", "dimensions_of_bonding": 3, "is_polar": false, "nearest_neighbours_Å": {"Pd–Al": 2.67, "La–Al": 3.07, "La–Pd": 3.07}, "neighbours": {"La1": "8 Al (2 at 3.07, 2 at 3.27 and 4 at 3.45 Å), 4 Pd at 3.16 Å and 2 La at 3.83 Å", "La2": "4 Pd (1 at 3.07, 2 at 3.24 and 1 at 3.59 Å), 8 Al at 3.19 to 3.73 Å and 4 La (1 at 3.83, 1 at 3.97 and 2 at 4.06 Å)", "Pd": "3 Al (2 at 2.67 and 1 at 2.72 Å) and 6 La at 3.07 to 3.59 Å", "Al1": "2 Pd at 2.67 Å, 2 Al at 2.74 and 3.11 Å and 6 La at 3.07 to 3.44 Å", "Al2": "1 Pd at 2.72 Å, 3 Al (2 at 2.74 and 1 at 3.11 Å) and 6 La at 3.19 to 3.73 Å"}, "lowest_mixture_of_other_formulas": [{"formula": "LaPdAl", "space_group": "Pnma", "share_of_atoms": 0.667, "formation_energy_eV_per_atom": -0.838, "structure_is_by_analogy": true}, {"formula": "LaAl2", "space_group": "Fd-3m", "share_of_atoms": 0.333, "formation_energy_eV_per_atom": -0.541, "structure_is_from": "the Materials Project"}], "energy_above_that_mixture_meV_per_atom": 50}, "notes_on_the_results": {"notes": ["The relaxed crystal is itself among the listed phases, one from Alexandria.", "No lower state came from starting with parallel spins."]}, "run_times": {"relaxation_and_ground_state": ["The learned potential PET-MAD, first guess at the structure, which DFT may not use (9 atoms): 12 s on 4 vCPUs (AMD EPYC).", "r²SCAN single point, 2 runs (9 atoms): 12 s (180 k-points, light settings) and 17 s (50 k-points, spin-polarised) on 4 vCPUs (AMD EPYC).", "r²SCAN single point, 3 runs (9 atoms): from 8 s (180 k-points, spin-polarised, light settings) to 11 s (480 k-points) on 16 vCPUs (AMD EPYC), summing to 28 s.", "r²SCAN relaxation (9 atoms, 192 k-points, 6 steps): 11 s on 16 vCPUs (AMD EPYC).", "r²SCAN single point with band energies (9 atoms, 240 k-points, bands at 264 k-points): 17 s on 16 vCPUs (AMD EPYC).", "Together these used 18 vCPU-minutes."]}}